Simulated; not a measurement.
{"formula": "Pd8Ge2S", "space_group": "C2/m", "property": "orbital make-up of the electronic states", "method": {"name": "r²SCAN, with Löwdin's projections of the states", "program": "our DFT code", "known_error": "In our tests on 61 crystals, our DFT code and VASP agreed within 0.05 eV on a centre and 1 point on a share nine times in ten, but another choice of orbitals often changes a share by 10 to 60% of itself, and typically moves a centre by 0.1 eV, or by 0.3 for an early metal's d and 0.7 for a metal's p."}, "notes": ["Our DFT code projects the states on free atoms' orbitals, made orthogonal by Löwdin's method, and our own script averages over energy, so counts and shares are approximate.", "A shell's centre is the mean energy of the middle 80% of its filled states, over all its element's atoms, and its marks are the means around their 10% and 90% points. Its count includes its share of the bonds, so a formally empty shell has one too.", "Energies are from the Fermi level, and states are counted down to −12 eV, or −17 for Ge 4s, Ge 4p and S 3p. A shell may have gaps between its marks, so its centre is a mean and needn't be a level. Weight in a distant band can pull a mark far out, and the centre too.", "Densities of states are of both spins, and are converged to about 5%, except beside narrow peaks and in dips. Those at the Fermi level are averaged over about 0.1 eV, so beside a steep edge they take in its tail.", "The rest of the states lies in shells that aren't named, such as most elements' outer s, or in no orbital, as between the atoms. Most metals' empty p shells aren't projected on, so their neighbours' counts and shares take in part of that weight."], "structure": {"cell": {"a": 14.748, "b": 4.12, "c": 5.733, "beta": 108.31}, "sites": [["Pd", "4i", 0.0924, 0, 0.4392], ["Pd", "4i", 0.1634, 0, 0.9623], ["Pd", "4i", 0.2942, 0, 0.6939], ["Pd", "4i", 0.4724, 0, 0.2205], ["Ge", "4i", 0.3202, 0, 0.3013], ["S", "2a", 0, 0, 0]], "relaxed_in": "r²SCAN", "starting_structure": "a calculated one from the Alexandria database"}, "values": {"filled_shells": {"Pd 4d": {"electrons_per_atom": 9.3, "centre_eV": -3.01, "lower_mark_eV": -5.2, "upper_mark_eV": -1.2}, "Ge 4s": {"electrons_per_atom": 1.4, "centre_eV": -9.68, "lower_mark_eV": -10.7, "upper_mark_eV": -3.2}, "Ge 4p": {"electrons_per_atom": 2.7, "centre_eV": -4.45, "lower_mark_eV": -6.1, "upper_mark_eV": -0.9}, "S 3p": {"electrons_per_atom": 4.4, "centre_eV": -5.84, "lower_mark_eV": -7.1, "upper_mark_eV": -1.2}}, "states_at_the_fermi_level_per_eV_per_atom": 0.35, "mean_states_per_eV_per_atom_in_ranges_from_the_fermi_level": {"−1.5 to 0 eV": 0.86, "−0.3 to 0 eV": 0.42, "0 to 0.3 eV": 0.37, "0 to 1.5 eV": 0.33}, "shares_at_the_fermi_level_percent": {"Pd 4d": 56, "Ge 4p": 16, "S 3p": 12, "Ge 4s": 3, "the rest": 13}, "states_at_the_fermi_level_per_eV_per_atom_of_its_element": {"Pd 4d": 0.27, "Ge 4s": 0.056, "Ge 4p": 0.31, "S 3p": 0.45}}, "ground_state": {"method": "r²SCAN", "program": "our DFT code", "energy_above_hull_meV_per_atom": 47, "magnetic_order": "none"}, "notes_on_the_results": {"notes": ["Within 1.5 eV of the Fermi level the density of states, per eV and atom and averaged over about 0.1 eV, is highest (1.94) at −1.40 eV. Within 1.5 eV of the Fermi level it is lowest (0.27) at +0.65 eV."]}, "run_times": {"this_property": ["Our DFT code, r²SCAN single point with density of states (11 atoms, 567 k-points, 3,468-point k-mesh for the density of states): 77 s on 16 vCPUs (Intel Xeon)."]}}